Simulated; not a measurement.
{"formula": "EuRh3C", "space_group": "Pm-3m", "property": "magnetic ground state among collinear orders", "method": {"name": "r²SCAN", "program": "dft", "known_error": "On compounds whose moments are Eu's in our tests, it told rightly whether a magnet has a net moment or is an antiferromagnet in 40 of 65, gave a net moment to 25 of the 51 antiferromagnets, and gave moments to all 6 that have no magnetic order. Its competing phases and elements may have used one too. Put on one zero, their energies agreed within 0.13 meV per atom in nine of ten, but about one magnetic run in fifty ended in another state."}, "notes": ["The moments are spins alone, and a site's is that within a sphere whose radius is about 0.4 of its atom's shortest bond.", "r²SCAN puts Eu's filled 4f levels too high, which narrows the gap of a compound of divalent Eu or closes it, and its volume can be 5% too small. It also binds trivalent Eu too weakly, by about 0.6 eV for each Eu atom beyond its usual error, in our test against measurement.", "r²SCAN can choose the wrong magnetic order in a metal."], "caution": "Some of these results are doubtful; see the notes after them.", "structure": {"cell": {"a": 4.184}, "sites": [["Eu", "1a", 0, 0, 0], ["Rh", "3c", 0, 0.5, 0.5], ["C", "1b", 0.5, 0.5, 0.5]], "relaxed_in": "r²SCAN", "starting_structure": "a calculated one from the Materials Project"}, "values": {"magnetic_order": "antiferromagnetic", "kind_of_order_is_decided_in_this_method": true, "net_moment_μB_per_formula_unit": 0.0, "site_moments_μB": {"Eu": [6.47, -6.47]}, "list_of_orders": [{"order": "the ground state's order (spins opposed in 2/3 of the Eu–Eu pairs at 4.18 Å)", "energy_meV_per_magnetic_atom": -8.3}, {"order": "parallel spins", "energy_meV_per_magnetic_atom": 0}, {"order": "spins opposed in 1/3 of the Eu–Eu pairs at 4.18 Å", "energy_meV_per_magnetic_atom": 17.0}, {"order": "spins opposed in all of the Eu–Eu pairs at 4.18 Å", "energy_meV_per_magnetic_atom": 29}]}, "ground_state": {"method": "r²SCAN", "program": "dft", "energy_above_hull_meV_per_atom": 24}, "notes_on_the_results": {"notes": ["By their coarse meshes of k-points, the list's energies can be several meV off.", "Spins are opposed in 2/3 of the Eu–Eu pairs at 4.18 Å and in 2/3 at 5.92 Å. The spins form alternating (110) layers, 3.0 Å apart.", "This is the lowest state found from four collinear starts. The list's distances and energies, per Eu, are from rougher runs with fewer k-points, on the structure relaxed from parallel spins. With the full k-points, and relaxed only where that promised a gain, this state lies 7.7 meV per Eu below parallel spins. Relaxing this order promised next to no gain, so its structure is the one to which the parallel start relaxed."]}}